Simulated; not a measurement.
{"formula": "IrGa", "space_group": "C2/m", "property": "Bader charges", "method": {"name": "r²SCAN, with Bader's analysis of the density", "program": "our DFT code", "known_error": "In our tests on over 100 crystals, our DFT code's and VASP's mean charges of an element differed by 0.01 e in the median, and by about 0.3 e at most, in perchlorates, where our DFT code's match a calculation with all the electrons."}, "notes": ["A Bader charge is not an oxidation state: in a salt it's usually smaller, and in an alloy it also counts how the atoms share the space.", "Our own script averages the atoms' charges, and gives any maximum of the density on a bond between two like atoms of a non-metal or metalloid to those atoms.", "Electrons between the atoms, as in an electride, count as an atom's unless the density has a maximum there.", "The values leave out spin–orbit coupling."], "caution": "The crystal's structure or ground state is in some doubt; see the notes after the results.", "structure": {"cell": {"a": 9.315, "b": 2.905, "c": 4.382, "beta": 106.94}, "sites": [["Ir", "4i", 0.1228, 0, 0.2958], ["Ga", "4i", 0.381, 0, 0.1992]], "relaxed_in": "r²SCAN", "starting_structure": "a calculated one from the Alexandria database"}, "values": {"mean_charges_e": {"Ir": -0.78, "Ga": 0.78}, "mean_basin_volumes_Å3": {"Ir": 17.9, "Ga": 10.4}}, "ground_state": {"method": "r²SCAN", "program": "our DFT code", "energy_above_hull_meV_per_atom": 66, "magnetic_order": "none"}, "notes_on_the_results": {"notes": ["The remaining notes are on the crystal's structure and ground state.", "The crystal lies 66 meV per atom above another structure of this formula, one built by analogy with a form of ZrIr, in space group C2/m too but with its atoms arranged differently.", "Another structure of this formula, a measured one (COD 1523837) in space group Pm-3m, lies 56 meV per atom below the crystal."]}, "run_times": {"this_property": ["Our DFT code, r²SCAN single point with Bader charges (4 atoms, 3,920 k-points): 24 s on 16 vCPUs (Intel Xeon)."]}}